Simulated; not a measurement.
{"material": "amorphous Ta₀.₇Dy₀.₃O₂.₂ on GaN", "family": "amorphous insulators on GaN and silicon carbide", "design": {"channel": "GaN", "host": "Ta", "guest": "Dy", "share": 0.3, "nitrogen": 0}, "what": "one cell of amorphous Ta₀.₇Dy₀.₃O₂.₂", "formula": "Dy9Ta21O66", "method": "Quenched from the melt with the learned potential PET-MAD, which also gave the vibrations, and relaxed with its cell in r²SCAN (our DFT code). The gap with vibrations is from one snapshot, so its difference from the gap at rest is noisy. A gap is at Γ. It passes over one filled level for every 20 anions, and up to as many empty ones that are spread over fewer than ten atoms. The optical permittivity is from r²SCAN in VASP.", "check_against_measurements": {"summary": "Barriers for holes were compared with 18 photoemission values from three groups, mostly of simple oxides on GaN. A change of insulator within one group's values was 0.63 eV off, against 1.03 eV for predicting no change, but among the metal oxides alone it was hardly better than predicting no change. Barriers for electrons failed the same check (1.6 eV off, no better than no change), and oxynitrides, the interface's own dipole and the other properties are unchecked.", "properties": {"barrier for holes": {"bar": "missed, with an error in a change of 0.63 eV, where 0.5 was allowed and predicting no change gives 1.03", "least_change_taken_as_resolved": "0.65 eV"}}, "failed": {"barrier for electrons": "an error in a change of 1.63 eV, against a bar of 0.50 and 1.60 for predicting no change"}}, "caveats": ["The learned potential treated Dy as Y. DFT has Dy with its 4f shell in the core, so the edges leave out any 4f levels.", "The hybrid's gaps of these glasses can miss those of real films by about 2 eV either way. Silica's is 9.9 eV against a measured 8.9 (Afanas'ev and Stesmans, 2000), and MgO's barriers on GaN are 2.3 eV for holes and 0.1 for electrons, against a measured 1.2 and 2.8 (Supardan and colleagues, 2019)."], "caution": "Some of these results are doubtful; see the notes after them.", "quench_ps": 14.1, "partly_crystallised": false, "density_g_cm3": 7.59, "optical_permittivity_zz": 3.948, "gap_ev": {"r2scan": 4.392, "hse06": 5.484, "dielectric_dependent_pbe0": 6.285, "dielectric_dependent_pbe0_with_vibrations": 6.129}, "cations": {"Dy": {"anions_around": 6.667, "median_bond_angstrom": 2.316}, "Ta": {"anions_around": 5.762, "median_bond_angstrom": 1.978}}, "largest_force_left_ev_angstrom": 0.029, "structure_from_learned_potential": {"lattice_angstrom": [[11.139, 0.0, 0.0], [0.0, 11.139, 0.0], [0.0, 0.0, 11.139]], "sites_fractional": [["O", 0.1178, 0.2391, 0.1144], ["Dy", 0.1603, 0.6017, 0.0285], ["O", 0.2636, 0.602, 0.4257], ["O", 0.2908, 0.2079, 0.3493], ["Ta", 0.5055, 0.957, 0.7661], ["O", 0.1161, 0.0108, 0.4566], ["O", 0.9619, 0.8676, 0.3049], ["Ta", 0.9208, 0.47, 0.693], ["O", 0.5762, 0.1167, 0.0824], ["O", 0.8859, 0.0832, 0.2146], ["O", 0.2631, 0.6103, 0.8699], ["O", 0.7974, 0.6956, 0.2696], ["O", 0.5922, 0.4046, 0.692], ["O", 0.1401, 0.0084, 0.1864], ["Dy", 0.3558, 0.728, 0.5593], ["Ta", 0.1625, 0.1034, 0.0105], ["O", 0.2784, 0.444, 0.0789], ["O", 0.3552, 0.5361, 0.6391], ["Ta", 0.2408, 0.8512, 0.1456], ["O", 0.0281, 0.445, 0.851], ["O", 0.7505, 0.2609, 0.1924], ["O", 0.4408, 0.8042, 0.7401], ["Ta", 0.7647, 0.1464, 0.3415], ["Ta", 0.3145, 0.1751, 0.7152], ["Ta", 0.1244, 0.5188, 0.418], ["O", 0.2137, 0.8301, 0.3204], ["O", 0.7948, 0.0636, 0.4957], ["O", 0.8886, 0.0352, 0.7063], ["O", 0.7804, 0.0724, 0.97], ["O", 0.2009, 0.1582, 0.8604], ["O", 0.0113, 0.0253, 0.9972], ["O", 0.8041, 0.4806, 0.8115], ["Ta", 0.5049, 0.4932, 0.5791], ["Dy", 0.9826, 0.1509, 0.5632], ["O", 0.6172, 0.7108, 0.0541], ["Ta", 0.7121, 0.2127, 0.006], ["O", 0.472, 0.0816, 0.4217], ["O", 0.5755, 0.3517, 0.0256], ["Ta", 0.0709, 0.8478, 0.4331], ["O", 0.4362, 0.3245, 0.237], ["O", 0.9081, 0.232, 0.3865], ["O", 0.6254, 0.244, 0.3797], ["O", 0.3903, 0.9572, 0.1861], ["O", 0.106, 0.4513, 0.5682], ["Ta", 0.7743, 0.9332, 0.6282], ["O", 0.7654, 0.5119, 0.1021], ["O", 0.5944, 0.9956, 0.6047], ["O", 0.0253, 0.6652, 0.4208], ["Ta", 0.7708, 0.6897, 0.0992], ["Ta", 0.273, 0.3182, 0.1811], ["Ta", 0.4413, 0.0373, 0.0375], ["O", 0.8441, 0.7951, 0.725], ["O", 0.8479, 0.5637, 0.5668], ["O", 0.9423, 0.8671, 0.5479], ["O", 0.4382, 0.8539, 0.4285], ["Dy", 0.8686, 0.9236, 0.8863], ["Ta", 0.4467, 0.2512, 0.4135], ["O", 0.9504, 0.4735, 0.3371], ["Dy", 0.2113, 0.4686, 0.7541], ["O", 0.7085, 0.493, 0.369], ["Ta", 0.0159, 0.7744, 0.6904], ["Dy", 0.4442, 0.7012, 0.9256], ["O", 0.6661, 0.0015, 0.3052], ["O", 0.679, 0.931, 0.7853], ["Ta", 0.8393, 0.5838, 0.3952], ["Dy", 0.9572, 0.3182, 0.2046], ["O", 0.4408, 0.0977, 0.8581], ["Dy", 0.2954, 0.0139, 0.3666], ["Ta", 0.9673, 0.9508, 0.1598], ["Ta", 0.5832, 0.9369, 0.4385], ["O", 0.1611, 0.7942, 0.5834], ["O", 0.5254, 0.5363, 0.8768], ["O", 0.658, 0.2478, 0.8493], ["O", 0.8452, 0.8564, 0.0811], ["Ta", 0.5329, 0.3741, 0.8564], ["O", 0.8612, 0.3103, 0.0042], ["O", 0.04, 0.6119, 0.7136], ["Ta", 0.8924, 0.477, 0.9675], ["O", 0.8828, 0.655, 0.9683], ["O", 0.7072, 0.8338, 0.4946], ["O", 0.2625, 0.9572, 0.9972], ["O", 0.1644, 0.3993, 0.2942], ["Dy", 0.6173, 0.4025, 0.2201], ["O", 0.3249, 0.1704, 0.0779], ["O", 0.0138, 0.4806, 0.0887], ["O", 0.4981, 0.9018, 0.9433], ["O", 0.0551, 0.8522, 0.8249], ["O", 0.1735, 0.2001, 0.6372], ["O", 0.3701, 0.3296, 0.8072], ["O", 0.4037, 0.2576, 0.5798], ["O", 0.9174, 0.3144, 0.6472], ["O", 0.4832, 0.425, 0.4273], ["O", 0.5437, 0.6468, 0.5507], ["O", 0.3668, 0.022, 0.6626], ["O", 0.0912, 0.7886, 0.1009], ["O", 0.3217, 0.7156, 0.0887]]}, "structure_after_r2scan": {"lattice_angstrom": [[10.817, 0.093, 0.079], [0.093, 11.551, 0.06], [0.079, 0.06, 11.064]], "sites_fractional": [["O", 0.1141, 0.2377, 0.1244], ["Dy", 0.156, 0.6126, 0.041], ["O", 0.2706, 0.6049, 0.4269], ["O", 0.2792, 0.2101, 0.3509], ["Ta", 0.4995, 0.9577, 0.7702], ["O", 0.1058, 0.9996, 0.4626], ["O", 0.9549, 0.8625, 0.3083], ["Ta", 0.927, 0.4651, 0.6866], ["O", 0.5817, 0.1219, 0.0804], ["O", 0.8724, 0.0666, 0.2118], ["O", 0.2582, 0.6201, 0.8787], ["O", 0.7961, 0.6878, 0.2636], ["O", 0.5956, 0.4128, 0.6849], ["O", 0.1374, 0.0075, 0.1922], ["Dy", 0.3625, 0.729, 0.5606], ["Ta", 0.1587, 0.1061, 0.019], ["O", 0.2809, 0.4415, 0.073], ["O", 0.3637, 0.5419, 0.6391], ["Ta", 0.2502, 0.8558, 0.146], ["O", 0.0336, 0.4271, 0.8382], ["O", 0.7524, 0.2612, 0.1913], ["O", 0.4401, 0.8068, 0.74], ["Ta", 0.7627, 0.1411, 0.3372], ["Ta", 0.3081, 0.1767, 0.7189], ["Ta", 0.1305, 0.5231, 0.4206], ["O", 0.2156, 0.8336, 0.3206], ["O", 0.791, 0.0591, 0.4905], ["O", 0.8908, 0.0293, 0.6984], ["O", 0.7866, 0.0843, 0.9607], ["O", 0.1955, 0.1636, 0.8679], ["O", 0.0114, 0.0219, 0.0001], ["O", 0.8086, 0.4856, 0.8121], ["Ta", 0.512, 0.496, 0.5651], ["Dy", 0.9765, 0.1506, 0.5615], ["O", 0.6286, 0.7052, 0.0341], ["Ta", 0.7156, 0.2191, 0.0013], ["O", 0.4607, 0.084, 0.4285], ["O", 0.5778, 0.3556, 0.0233], ["Ta", 0.0694, 0.8416, 0.435], ["O", 0.4369, 0.3148, 0.2342], ["O", 0.9113, 0.2225, 0.3793], ["O", 0.6212, 0.2403, 0.3799], ["O", 0.3944, 0.9595, 0.1898], ["O", 0.1089, 0.4593, 0.5751], ["Ta", 0.7718, 0.93, 0.6278], ["O", 0.7729, 0.5095, 0.0995], ["O", 0.5899, 0.9965, 0.6081], ["O", 0.0263, 0.6626, 0.4122], ["Ta", 0.7819, 0.6831, 0.0919], ["Ta", 0.2717, 0.3207, 0.177], ["Ta", 0.4462, 0.0413, 0.0391], ["O", 0.8381, 0.7976, 0.7348], ["O", 0.8495, 0.5672, 0.5672], ["O", 0.9351, 0.8513, 0.5507], ["O", 0.4309, 0.8616, 0.4322], ["Dy", 0.8704, 0.9326, 0.8837], ["Ta", 0.4379, 0.2489, 0.4155], ["O", 0.9511, 0.4728, 0.3413], ["Dy", 0.2214, 0.4788, 0.7652], ["O", 0.7022, 0.4921, 0.3744], ["Ta", 0.0132, 0.7667, 0.6977], ["Dy", 0.4485, 0.7042, 0.9221], ["O", 0.6553, 0.0072, 0.3029], ["O", 0.6784, 0.9369, 0.7884], ["Ta", 0.8359, 0.5821, 0.3955], ["Dy", 0.9524, 0.3268, 0.2079], ["O", 0.4436, 0.0979, 0.8626], ["Dy", 0.2832, 0.0202, 0.3635], ["Ta", 0.9649, 0.9409, 0.1603], ["Ta", 0.5758, 0.9442, 0.4397], ["O", 0.1595, 0.7833, 0.5828], ["O", 0.5162, 0.5359, 0.8737], ["O", 0.664, 0.2575, 0.8435], ["O", 0.8467, 0.8487, 0.0732], ["Ta", 0.5343, 0.3801, 0.8521], ["O", 0.8684, 0.3116, 0.0042], ["O", 0.0386, 0.6103, 0.7255], ["Ta", 0.9031, 0.4695, 0.963], ["O", 0.9151, 0.6429, 0.9773], ["O", 0.7009, 0.8392, 0.4946], ["O", 0.2633, 0.9637, 0.0011], ["O", 0.1753, 0.411, 0.2954], ["Dy", 0.6157, 0.3992, 0.2225], ["O", 0.3256, 0.1677, 0.0819], ["O", 0.0288, 0.4688, 0.0832], ["O", 0.4961, 0.9035, 0.9464], ["O", 0.0578, 0.8489, 0.8253], ["O", 0.1649, 0.1918, 0.6371], ["O", 0.3694, 0.3303, 0.8097], ["O", 0.3993, 0.2565, 0.5846], ["O", 0.9103, 0.3186, 0.6337], ["O", 0.4716, 0.4184, 0.4231], ["O", 0.5495, 0.6447, 0.531], ["O", 0.3577, 0.026, 0.6724], ["O", 0.0934, 0.7967, 0.1059], ["O", 0.3286, 0.7204, 0.0923]]}, "notes_on_the_results": {"known_limit": "Against 12 measured cases on GaN and SiC, ten of this method's conduction edges were within about 0.8 eV, as often high as low. MgO's was about 3 eV too low, and that of an oxide of Al and Ti 1.5 eV too high. So a change in the barrier for electrons between insulators was no better than predicting none. Where our DFT code holds a lanthanide's 4f shell in the core, it uses pslibrary's PAW files with an added f projector. That projector was set by agreement with VASP, so a repeat in VASP isn't wholly independent. "}, "run_times": ["r²SCAN and HSE06 on the channel's crystal in our DFT code (4 atoms): 11 s on 16 vCPUs (Intel Xeon).", "melt, quench and vibrations of the glass with PET-MAD, 6 runs (96 atoms): 2,187 to 2,338 s each on 4 vCPUs (AMD EPYC).", "r²SCAN relaxation of the glass in our DFT code, 6 runs (96 atoms): 128 to 1,449 s each on 16 vCPUs (AMD EPYC, Intel Xeon).", "levels of the glass in our DFT code, once with HSE06 and twice with dielectric-dependent PBE0, 6 runs (96 atoms): 197 to 603 s each on 16 vCPUs (AMD EPYC, Intel Xeon).", "melt and quench of the insulator on the channel with PET-MAD, 10 runs (273 atoms): 605 to 2,286 s each on 16 vCPUs (AMD EPYC, Intel Xeon).", "r²SCAN relaxation of the stack in our DFT code, 10 runs (363 atoms): 354 to 879 s each on 16 vCPUs (AMD EPYC, Intel Xeon)."]}